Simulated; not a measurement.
{"formula": "NiCl2·6H2O", "space_group": "C2/m", "property": "Bader charges", "method": {"name": "r²SCAN+U+rVV10 (U = 2.4 eV on Ni), with Bader's analysis of the density", "program": "our DFT code", "known_error": "In our tests on over 100 crystals, our DFT code's and VASP's mean charges of an element differed by 0.01 e in the median, and by about 0.3 e at most, in perchlorates, where our DFT code's match a calculation with all the electrons."}, "notes": ["A Bader charge is not an oxidation state: in a salt it's usually smaller, and in an alloy it also counts how the atoms share the space.", "Our own script averages the atoms' charges, and gives any maximum of the density on a bond between two like atoms of a non-metal or metalloid to those atoms.", "The remaining notes are on the crystal's structure and ground state.", "In our tests on oxides of divalent Mn or Ni, the gap in r²SCAN with a U was mostly too narrow, by up to 1.8 eV.", "r²SCAN+U+rVV10 can choose the wrong magnetic order, or give one to a crystal that really has none."], "values": {"mean_charges_e": {"Ni": 1.34, "O": -1.24, "H": 0.63, "Cl": -0.71}, "mean_basin_volumes_Å3": {"Ni": 9.2, "O": 16.7, "H": 1.9, "Cl": 29.3}}, "structure": {"cell": {"a": 10.215, "b": 6.965, "c": 6.415, "beta": 123.3}, "sites": [["Ni", "2a", 0, 0, 0], ["O", "4i", 0.2881, 0, 0.7079], ["O", "8j", 0.0353, 0.2012, 0.2612], ["H", "4i", 0.185, 0, 0.5531], ["H", "4i", 0.2716, 0, 0.8448], ["H", "8j", 0.0574, 0.2656, 0.7648], ["H", "8j", 0.1066, 0.3063, 0.2813], ["Cl", "4i", 0.277, 0, 0.1794]], "relaxed_in": "r²SCAN+U+rVV10 (U = 2.4 eV on Ni)", "starting_structure": "a measured one from the Crystallography Open Database"}, "ground_state": {"method": "r²SCAN+U+rVV10", "program": "our DFT code", "energy_above_hull_meV_per_atom": 0, "magnetic_order": "antiferromagnetic"}, "run_times": {"this_property": ["Our DFT code, r²SCAN+U+rVV10 single point with Bader charges (42 atoms, 108 k-points, spin-polarised): 40 s on 16 vCPUs (AMD EPYC)."]}}